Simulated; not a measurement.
{"film": "NbSi2", "face": "NbSi₂(10-12)", "precursor": "NbCp(CO)4", "co_reactants": ["SiH3Cl"], "abbreviations": {"CpH": "cyclopentadiene, C5H6", "Cp": "cyclopentadienyl, C5H5"}, "about": "A calculated cycle of thermal atomic layer deposition (ALD), in growth on one face of the film itself, so it says nothing of nucleation on another material. Its values are calculated, and use a measurement only where they say so. The precursor and the process may never have been tried, and volatility wasn't calculated. * marks an adsorbed species, (g) a gas and (s) a solid. Formulas show which atoms are joined, and no multiple bonds.", "caveat": "In rev-vdW-DF2's tests of this slab with Cl, CO and an adatom, a finer k-mesh than the energies' moved an energy of adsorption by up to 0.006 eV (0.5%), a wider cell (where the site was the same) by 0.01 eV (1.0%), and more held layers by 0.03 eV (2.5%), where the percentages are of those energies' mean size.", "series": ["Thermal ALD on NbSi₂(10-12) with SiH3Cl, in which the metal's precursor changes", "Thermal ALD on NbSi₂(10-12) from NbCp(CO)4, in which the co-reactant changes", "Thermal ALD from NbCp(CO)4 and SiH3Cl, in which the film or its face changes"], "conditions": "NbCp(CO)4 at 10 Pa for 2 s, then SiH3Cl at 100 Pa for 10 s, each followed by 5 s in vacuum.", "method": {"slab": "The slab was cut from the crystal at rev-vdW-DF2's lattice (a = 4.810, c = 6.607 Å), and is 7.6 Å thick, with its lowest 52% of atoms held and Si outermost. In rev-vdW-DF2 it had the lowest surface energy, by only 1 to 3%, of 24 endings of 6 low-index faces that aren't polar, each in its smallest cell, at chemical potentials midway between those of the film's equilibria with its two neighbouring solids.", "dft": "Plane-wave PAW DFT in our DFT code. Each adsorbed fragment and each step was calculated alone on a slab about 11 to 14 Å wide. Learned potentials proposed poses and paths, and rev-vdW-DF2 gave the structures and the adsorbates' harmonic vibrations. r²SCAN+rVV10, optB88-vdW and RPBE are single points on those. optB88-vdW is close kin to rev-vdW-DF2, so their agreement shows little. RPBE has no dispersion, and can leave a molecule unbound on those structures, which acts as a false barrier to its landing, so its kinetics means little for bulky precursors.", "network": "The steps were listed by rule: the loss of each ligand, the scissions of small fragments, chosen transfers of H and of ligands, and the ways to volatile products. A step outside that list may be faster. A metal complex or silane that any of our cycles doses is taken only in the pose in which it lands, even where a step makes it on the face. Some have a form that is lower by 0.2 to about 2 eV, so such a step can be far too slow. A larger ligand breaks down only by the one or two routes that a rough search with the learned potential PET-MAD found easiest, and takes H in one order. That choice matters: for one Ru precursor, adding other cycles' carbon fragments cut the growth 7 to 600 times, and the precursor's own deposition thousands of times.", "rates": "Harmonic transition-state theory, on the adsorbates' own modes less a saddle's lowest, with those under 50 cm⁻¹ raised to that, and ideal gases with their full entropy. There's no tunnelling, and equivalent paths count once. Diffusion and a molecule's landing in its adsorbed state are assumed to have no barrier. An atom joins or leaves a solid, with no barrier, as a bare adatom. On a flat face a lone one usually lies well above the solid, so the last ligand may leave more easily at a real step or island. A metal atom can also do so with one of the face's O, as at a kink, and in a further run with one halogen. Either can give etching, which may or may not be real. Where DFT's layers of a compound film's own elements, or of Al or Zn, gather into islands, atoms also pass straight between those and the solids, which can speed etching as well as growth, though a step's values are a lone adatom's. Other atoms first have to leave theirs.", "simulation": "Our own mean-field rate equations, with 15 sites a nm² and nothing fitted to measurements, ran from the clean face for up to 100 cycles. Residues can go on building up for thousands, so even a growth that isn't marked as still changing may later fall, or stop. By-products never return, one with a metal, Si or B but no C or H leaves no faster than its vapour pressure in that functional allows (where it isn't also a reactant, and the calculated solids and 100 Pa of O2 can make it up; RPBE's is often many powers of ten above the others', and can give false etching), and the face keeps its structure. In a cycle, residues stay on top and block the face, and a solid that their chemical potentials favour is only noted. The precursor was also run by itself, on the steps that all its cycles on this face share, and once more with its metal's carbides, nitrides, oxides and phosphides free to grow and one atomic layer of the film within reach. Any carbon of its own can also become graphite, with no barrier, in a third such run, and in no other. In those three its own O, and its N except on a nitride, are crowded as its other fragments are. No other solid has a surface of its own, so the model can miss the growth of an oxide that ends a real window. The cycles ended sooner only where they repeated exactly, or were very slow to integrate. Any others are marked as still changing if their deposit varied by over 5% plus 0.005 atoms a nm² in the last 30, unless they swing. A swing's mean can depend on the time steps. The metal and each calculated compound of the film's two elements can grow, with no barrier to nucleation or to mixing, though a bare metal atom reaches a compound only through its pure solid, and one atomic layer of the earlier film can react in each cycle, or in the whole of a reactant's run by itself. Many windows rest on that depth. Si or B that nothing takes up stays adsorbed, so its dose limits itself by assumption. Bare foreign adatoms that are under 1e-20 a site name no solid, unless the face also holds islands of them, or bare carbon chains.", "crowding": "A fragment's binding weakens as in DFT's layers of it, or of one with the same two or more atoms other than H, and steeply beyond the densest, which a small cell can make too sharp for a large ligand. Any other, and NH3, is raised by the layer's spreading pressure times its van der Waals footprint, and if it's volatile by at most its binding. Any attraction in DFT's layers is left out, unless single atoms gather into islands. A gas with a calculated vapour pressure counts as volatile above 1e-4 Pa, a sharp switch that can itself start or stop the growth. Only this cycle's own layers lend their curves, so another cycle on this face may crowd the same fragment differently. A molecule that may lie on top of the layer takes almost no room, so one that evaporates slowly can pile up past a layer. A metal complex's saddle is raised as its reactants are, and any other by the mean of its two sides. There are no hydrogen bonds between unlike species, so NH3 and H2O are hindered too much. In 5678 of our rev-vdW-DF2 calculations of a fragment or a saddle in a layer of another, made after this rule was chosen, the mean rise was 0.52 eV, and 0.80 eV by this rule, whose mean error was 0.50 eV (77% of the rises' mean size). 40% of those layers were of O, CO, Cl or F, and 75% on pure metals. A full layer can jam, since a step's products need their whole size in it, which can give a false lack of growth. Growth can be very sensitive to those sizes: making one residue 7% smaller cut one cycle's a hundredfold, and giving fragments that differ only in H their own sizes, in place of one, moved some onsets by over 200 K, in several functionals alike. The model also assumes that H crowds only H, that bare metal atoms crowd only each other, that a co-reactant's own O, N, halogen, Si, B, Al or Zn species crowd only each other (but for O beside a halide or oxide precursor), and that all the rest crowd each other. In DFT's layers those groups do crowd each other. The assumption stands in for a real layer's defects and for reactions on top of it, so the groups' amounts can add up to more than a real face holds. One further run has a single group. Where a layer was calculated in two cells, and its lone fragment binds more strongly in the wider one than in the narrower, that gain is left out, as is any smaller repulsion."}, "checks_against_measurements": ["This model missed our pass mark against published processes (70% of each outcome right, and temperatures within 50 K, better than guessing their median and 75% in order). So did an earlier version, whose cases guided its changes. It ran at its own doses, on flat faces, and is fitted to no case, but wasn't built blind to any. Growth counted, self-limited or not, at any temperature that the paper tried, unless one foreign solid stayed favoured. The figures are rev-vdW-DF2's. Its new cases are too few for a pass. Of 6 processes that grew the metal, it grew it in 3, but all of those are just old cases with one more dose. In 6 that grew an oxide or a nitride, it grew no metal, but nothing else either. For 7 precursors, its temperatures of decomposition were a mean 219 K from the published ones (42% of the absolute temperature; +162 K with its sign), or 120 K (23%; +40 K) if their carbon can become graphite, against 85 K for guessing their median. Many of the published ones are only upper bounds, and one is disputed. On the old cases, which are no test of the changes, it grew the metal in 19 of the 24 that did (RPBE in 4, and rev-vdW-DF2 in 2 if every adsorbate crowds every other), and wrongly in 3 of the 11 that didn't. It was off by 78 K (16%; +58 K) in 18 lowest reported temperatures of growth, against 47 K for guessing, and by 267 K (50%; +255 K) in 8 of decomposition, or 126 K (24%; +37 K) with graphite, against 86 K. Temperatures outside 50 to 650 °C count as those ends, and without graphite 9 of the 15 precursors didn't decompose below 650 °C. Most of the processes that grew the metal burn the ligands of Ru, Rh or Ir, and none confirms the model's growth from a chloride, or of a silicide or an aluminide.", "Against the tabulated enthalpies of 26 whole reactions of 12 precursors (halides, carbonyls and RuO₄), for each molecule of precursor, the mean absolute error was 1.57 eV (47% of the mean size) in rev-vdW-DF2, 1.59 (47%) in r²SCAN+rVV10, 1.94 (57%) in optB88-vdW and 1.76 (52%) in RPBE. Every one was too far uphill in every method, so the methods' spread doesn't show this error. VASP repeated three of them in all but RPBE, and was a further 0.05 to 0.36 eV uphill (2% to 13% of the error). In rev-vdW-DF2, 93 differences between them of over 0.3 eV (5.1 on average) were 15% off, and 95% had the right sign. So rev-vdW-DF2 missed our pass mark (0.5 eV and 15%). For 3 that burn two precursors' ligands, the mean absolute error was 5.53 eV (8.9% of the mean size) in rev-vdW-DF2, 4.46 (7.1%) in r²SCAN+rVV10, 5.67 (9.1%) in optB88-vdW and 4.88 (7.8%) in RPBE. So rev-vdW-DF2 missed our pass mark (the same).", "Against 15 barriers of small molecules on Ru, Rh, Ir and NiAl, derived from measurements (three are those of functionals that match molecular beams, one of them RPBE), the mean absolute error was 0.41 eV (46% of the mean size) in rev-vdW-DF2, 0.50 (55%) in r²SCAN+rVV10, 0.35 (39%) in optB88-vdW and 0.16 (18%) in RPBE. On average rev-vdW-DF2 put the 7 from the gas 0.56 eV (77%) too low, the 5 splittings on the surface 0.29 eV (31%) too low and the 3 recombinations 0.28 eV (22%) too high. In rev-vdW-DF2, 29 differences between them of over 0.2 eV (0.87 on average) were 58% off, and 86% had the right sign. So rev-vdW-DF2 missed our pass mark (0.2 eV and 25%, with differences under 50% off and 85% right in sign). RPBE met it. Trends between faces are barely tested. No measured case had a halogen, a precursor or a large ligand, or was on Mo or a silicide.", "Against 9 binding energies of H, O and small molecules on Ru, Rh and Ir, derived from measurements, the mean absolute error was 0.33 eV (29% of the mean size) in rev-vdW-DF2, 0.49 (43%) in r²SCAN+rVV10, 0.33 (29%) in optB88-vdW and 0.29 (25%) in RPBE. In rev-vdW-DF2, all of them were too strong. RPBE's error is mostly that of NH₃ and two alkanes, which it binds too weakly or not at all. In rev-vdW-DF2, 7 differences between them of over 0.2 eV (0.61 on average) were 25% off, and 100% had the right sign. So rev-vdW-DF2 missed our pass mark (0.2 eV and 25%, with differences under 50% off and 85% right in sign). Trends between faces are barely tested. No measured case had a halogen, a precursor or a large ligand, or was on Mo or a compound."], "this_network": {"fragments": 104, "steps": {"with a saddle": 141, "with no saddle on their lowest proposed path": 2, "with an estimated top": 3, "dropped, since a fragment of theirs falls apart by itself": 1}, "layers": 18}, "how_steps_are_given": "Each functional's list is the reaction energy and the barrier (electronic, in eV), and log10 of the rate constant per second at 200, 300 and 400 °C. All are for the bare face, and count from reactants that lie apart, so crowding changes them. A rate is the constant times each reactant's coverage, and a landing's is for one site at its dose's pressure. The bonds and the prefactor are rev-vdW-DF2's, and the prefactor goes with the electronic barrier at 300 °C. The lists of fastest steps rank only scissions, chosen transfers and desorption, and not additions or most other reverse steps, which may be faster.", "cycle": {"simulation": "rev-vdW-DF2's at 400 °C", "outcome": "no growth of NbSi2, with solid SiC favoured", "route": "A closed route for one unit of film, which doesn't run at any useful rate. It's pieced together from the commonest steps in any of that simulation's cycles, with a preference for taking up a co-reactant and for ordinary by-products.", "net": {"reaction": "NbCp(CO)4(g) + 4 SiH3Cl(g) → NbSi2(s) + 2 SiH2Cl2(g) + 5/3 CH3CCH(g) + 4 CO(g) + 19/6 H2(g)", "electronic energy, and free energy at 200, 300 and 400 °C with each gas at 1 bar, in eV": {"rev-vdW-DF2": [3.95, -0.15, -0.94, -1.73], "r²SCAN+rVV10": [4.18, 0.08, -0.72, -1.5], "optB88-vdW": [4.25, 0.15, -0.64, -1.43], "RPBE": [3.52, -0.58, -1.37, -2.16]}, "agreement": "The functionals agree on the sign at 300 °C, where they differ by up to 0.73 eV, or 80% of its mean size.", "by_other_methods": {"about": "Enthalpy at 298 K, partly from measurement. The gases and the solid's free atoms are in each method, in Gaussians, with rev-vdW-DF2's vibrations. The atoms condense by their elements' measured enthalpies of sublimation (CRC Handbook, 2000), and a compound forms from its elements in rev-vdW-DF2. It has no spin–orbit coupling, whose lowering of a heavy atom would put deposition further downhill. No rate or simulation uses it. Against the tabulated enthalpies of 12 reductions of gaseous halides and oxides by H₂, the mean absolute error was 0.46 eV (20% of the mean size) in ωB97M-V, 0.55 (23%) in ωB97M(2) and 0.35 (15%) in CCSD(T). So ωB97M-V missed our pass mark (0.5 eV and 15%). On the 26 reactions by which the slabs' methods were checked, the mean absolute error was 0.72 eV (21% of the mean size) in ωB97M-V, 0.85 (25%) in ωB97M(2) and 0.32 (9.4%) in CCSD(T). On the 3 that burn ligands, the mean absolute error was 1.68 eV (2.7% of the mean size) in ωB97M-V, 1.68 (2.7%) in ωB97M(2) and 0.32 (2.1%) in CCSD(T) (on the 1 that gave a value). No scored case had Rh or Ir.", "enthalpy_at_25_°C_eV": {"CCSD(T)": 1.85, "ωB97M-V": 1.64, "ωB97M(2)": 2.25}}}, "doses": [{"dose": "NbCp(CO)4", "sum": "NbCp(CO)4(g) → Nb(cyclo[CCHCHCHCH])* + 4 CO(g) + 1/2 H2(g)", "steps": [{"step": "NbCp(CO)4(g) → NbCp(CO)4*", "rev-vdW-DF2": [-1.59, 0.0, 3.7, 3.6, 3.6], "r²SCAN+rVV10": [-1.74, 0.0, 3.7, 3.6, 3.6], "optB88-vdW": [-1.5, 0.0, 3.7, 3.6, 3.6], "RPBE": [0.58, 0.58, -9.5, -8.3, -7.4]}, {"step": "NbCp(CO)4* → NbCp(CO)3* + CO*", "rev-vdW-DF2": [-1.4, 0.34, 9.6, 10.2, 10.7], "r²SCAN+rVV10": [-1.46, 0.41, 8.8, 9.6, 10.1], "optB88-vdW": [-1.44, 0.34, 9.7, 10.3, 10.7], "RPBE": [-1.5, 0.34, 9.6, 10.2, 10.7], "bonds_at_the_saddle": "Nb–C 2.87 Å", "log10_prefactor": 13.2}, {"step": "NbCp(CO)3* → NbCp(CO)2* + CO*", "rev-vdW-DF2": [-0.62, 0.45, 8.9, 9.7, 10.2], "r²SCAN+rVV10": [-0.75, 0.46, 8.8, 9.6, 10.2], "optB88-vdW": [-0.55, 0.5, 8.3, 9.2, 9.8], "RPBE": [-0.55, 0.32, 10.3, 10.8, 11.2], "bonds_at_the_saddle": "Nb–O 3.18 Å", "log10_prefactor": 13.6}, {"step": "NbCp(CO)2* → NbCp(CO)* + CO*", "rev-vdW-DF2": [-0.51, 0.34, 9.1, 9.8, 10.2], "r²SCAN+rVV10": [-0.44, 0.44, 8.1, 8.9, 9.5], "optB88-vdW": [-0.52, 0.43, 8.1, 9.0, 9.5], "RPBE": [-0.46, 0.51, 7.4, 8.3, 9.0], "bonds_at_the_saddle": "Nb–C 2.37 Å", "log10_prefactor": 12.8}, {"step": "NbCp(CO)* → Nb(Cp)* + CO*", "note": "Its lowest proposed path had no saddle. Any further barrier is the height of a pose on that path over the lowest one.", "rev-vdW-DF2": [-0.18, 0.31, 10.2, 10.8, 11.3], "r²SCAN+rVV10": [-0.2, 0.31, 10.3, 10.9, 11.3], "optB88-vdW": [-0.08, 0.36, 9.7, 10.4, 10.9], "RPBE": [-0.82, 0.0, 13.0, 13.1, 13.1], "log10_prefactor": 13.6}, {"step": "Nb(Cp)* → Nb(cyclo[CCHCHCHCH])* + H*", "rev-vdW-DF2": [0.16, 1.55, -2.4, 0.1, 2.0], "r²SCAN+rVV10": [0.12, 1.67, -3.8, -1.0, 1.0], "optB88-vdW": [0.2, 1.66, -3.7, -0.9, 1.1], "RPBE": [0.36, 1.77, -4.8, -1.8, 0.3], "bonds_at_the_saddle": "C–H 1.71 Å", "log10_prefactor": 13.8}, {"step": "CO* → CO(g)", "times": "4", "rev-vdW-DF2": [1.41, 1.41, 1.3, 3.7, 5.4], "r²SCAN+rVV10": [1.46, 1.46, 0.8, 3.3, 5.1], "optB88-vdW": [1.37, 1.37, 1.7, 4.1, 5.8], "RPBE": [1.02, 1.02, 5.4, 7.2, 8.4], "log10_prefactor": 16.2}, {"step": "2 H* → H2*", "times": "1/2", "note": "Its top is the highest of several saddles.", "rev-vdW-DF2": [0.68, 1.35, -0.7, 1.9, 3.7], "r²SCAN+rVV10": [0.78, 1.51, -2.5, 0.4, 2.5], "optB88-vdW": [0.68, 1.31, -0.3, 2.2, 4.0], "RPBE": [0.61, 0.1, 2.6, 4.3], "bonds_at_the_saddle": "H–H 0.77 Å", "log10_prefactor": 13.7}, {"step": "H2* → H2(g)", "times": "1/2", "rev-vdW-DF2": [0.23, 0.23, 13.0, 13.1, 13.1], "r²SCAN+rVV10": [0.3, 0.3, 12.4, 12.8, 13.1], "optB88-vdW": [0.16, 0.16, 13.0, 13.1, 13.1], "RPBE": [0.02, 0.02, 13.0, 13.1, 13.1], "log10_prefactor": 15.1}]}, {"dose": "SiH3Cl", "sum": "Nb(cyclo[CCHCHCHCH])* + 4 SiH3Cl(g) → NbSi2(s) + 2 SiH2Cl2(g) + 5/3 CH3CCH(g) + 8/3 H2(g)", "steps": [{"step": "Nb(cyclo[CCHCHCHCH])* → Nb* + cyclo[CCHCHCHCH]*", "note": "Its top is the highest of several saddles.", "rev-vdW-DF2": [1.46, 2.76, -15.9, -10.8, -7.2], "r²SCAN+rVV10": [1.2, 2.89, -17.2, -11.9, -8.2], "optB88-vdW": [1.45, 2.73, -15.5, -10.5, -7.0], "RPBE": [1.72, 2.91, -17.4, -12.1, -8.3], "bonds_at_the_saddle": "Nb–C 3.70 Å", "log10_prefactor": 13.5}, {"step": "cyclo[CCHCHCHCH]* → cyclo[CCCHCHCH]* + H*", "rev-vdW-DF2": [-0.41, 1.01, 4.5, 6.0, 7.1], "r²SCAN+rVV10": [-0.51, 1.19, 2.6, 4.5, 5.8], "optB88-vdW": [-0.38, 1.08, 3.8, 5.5, 6.6], "RPBE": [-0.28, 1.09, 3.7, 5.3, 6.6], "bonds_at_the_saddle": "C–H 1.56 Å", "log10_prefactor": 15.0}, {"step": "cyclo[CCCHCHCH]* → CHCHCHCC*", "rev-vdW-DF2": [-0.07, 1.82, -4.8, -1.5, 0.8], "r²SCAN+rVV10": [0.08, 2.07, -7.4, -3.7, -1.0], "optB88-vdW": [-0.06, 1.74, -3.9, -0.8, 1.4], "RPBE": [0.18, 1.68, -3.2, -0.2, 1.9], "bonds_at_the_saddle": "C–C 2.32 Å", "log10_prefactor": 14.5}, {"step": "CHCHCHCC* → CHCC* + C2H2*", "rev-vdW-DF2": [0.37, 1.68, -3.7, -0.7, 1.5], "r²SCAN+rVV10": [0.25, 1.77, -4.7, -1.5, 0.8], "optB88-vdW": [0.29, 1.68, -3.8, -0.7, 1.4], "RPBE": [0.23, 1.63, -3.1, -0.2, 1.9], "bonds_at_the_saddle": "C–C 2.24 Å", "log10_prefactor": 14.1}, {"step": "SiH3Cl(g) → SiH3Cl*", "times": "4", "rev-vdW-DF2": [-1.0, 0.0, 5.0, 5.0, 4.9], "r²SCAN+rVV10": [-1.03, 0.0, 5.0, 5.0, 4.9], "optB88-vdW": [-0.84, 0.0, 5.0, 5.0, 4.9], "RPBE": [-0.22, 0.0, 3.4, 3.1, 2.9]}, {"step": "SiH3Cl* → SiH2Cl* + H*", "times": "4", "rev-vdW-DF2": [-0.48, 0.02, 13.0, 13.1, 13.1], "r²SCAN+rVV10": [-0.57, 0.03, 13.0, 13.1, 13.1], "optB88-vdW": [-0.39, 0.03, 13.0, 13.1, 13.1], "RPBE": [-0.44, 0.02, 13.0, 13.1, 13.1], "bonds_at_the_saddle": "Si–H 1.93 Å", "log10_prefactor": 13.2}, {"step": "SiH2Cl* → SiHCl* + H*", "times": "4", "rev-vdW-DF2": [-0.38, 0.13, 12.3, 12.5, 12.7], "r²SCAN+rVV10": [-0.41, 0.16, 12.1, 12.3, 12.5], "optB88-vdW": [-0.38, 0.16, 12.1, 12.3, 12.5], "RPBE": [-0.46, 0.05, 13.0, 13.1, 13.1], "bonds_at_the_saddle": "Si–H 2.02 Å", "log10_prefactor": 13.7}, {"step": "SiHCl* → SiCl* + H*", "times": "4", "rev-vdW-DF2": [-0.41, 0.05, 12.8, 12.9, 12.9], "r²SCAN+rVV10": [-0.5, 0.04, 12.9, 13.0, 13.0], "optB88-vdW": [-0.42, 0.06, 12.8, 12.8, 12.9], "RPBE": [-0.32, 0.14, 11.9, 12.1, 12.3], "bonds_at_the_saddle": "Si–H 1.94 Å", "log10_prefactor": 13.3}, {"step": "C2H2* → CHC* + H*", "rev-vdW-DF2": [-0.17, 0.88, 5.1, 6.5, 7.5], "r²SCAN+rVV10": [-0.12, 1.09, 2.9, 4.7, 5.9], "optB88-vdW": [-0.15, 0.97, 4.1, 5.7, 6.8], "RPBE": [0.01, 1.08, 3.0, 4.8, 6.0], "bonds_at_the_saddle": "C–H 1.50 Å", "log10_prefactor": 14.2}, {"step": "SiCl* → Cl* + Si*", "times": "2", "rev-vdW-DF2": [-0.1, 0.69, 5.3, 6.6, 7.5], "r²SCAN+rVV10": [-0.1, 0.89, 3.1, 4.8, 5.9], "optB88-vdW": [-0.16, 0.71, 5.1, 6.4, 7.3], "RPBE": [0.0, 0.83, 3.8, 5.3, 6.4], "bonds_at_the_saddle": "Si–Cl 2.62 Å", "log10_prefactor": 12.6}, {"step": "SiCl* + Cl* → SiCl2*", "times": "2", "rev-vdW-DF2": [0.88, 1.09, 1.5, 3.5, 4.9], "r²SCAN+rVV10": [0.96, 1.26, -0.4, 2.0, 3.6], "optB88-vdW": [0.76, 1.07, 1.7, 3.7, 5.1], "RPBE": [0.69, 0.96, 2.9, 4.7, 5.9], "bonds_at_the_saddle": "Si–Cl 2.34 Å", "log10_prefactor": 13.1}, {"step": "CHC* → CH* + C*", "times": "1/3", "rev-vdW-DF2": [0.39, 1.17, 1.4, 3.5, 5.0], "r²SCAN+rVV10": [0.43, 1.29, 0.1, 2.4, 4.1], "optB88-vdW": [0.35, 1.18, 1.3, 3.4, 4.9], "RPBE": [0.49, 1.25, 0.6, 2.8, 4.4], "bonds_at_the_saddle": "C–C 2.00 Å", "log10_prefactor": 13.8}, {"step": "CHC* → C2* + H*", "times": "2/3", "rev-vdW-DF2": [0.69, 1.63, -2.4, 0.4, 2.3], "r²SCAN+rVV10": [0.72, 1.78, -3.9, -0.9, 1.2], "optB88-vdW": [0.74, 1.67, -2.8, 0.0, 2.0], "RPBE": [0.78, 1.72, -3.3, -0.4, 1.7], "bonds_at_the_saddle": "C–H 1.58 Å", "log10_prefactor": 14.7}, {"step": "SiCl2* + H* → SiHCl2*", "times": "2", "rev-vdW-DF2": [0.21, 0.49, 8.3, 9.2, 9.8], "r²SCAN+rVV10": [0.22, 0.63, 6.8, 7.9, 8.7], "optB88-vdW": [0.19, 0.6, 7.2, 8.2, 9.0], "RPBE": [0.26, 0.59, 7.3, 8.3, 9.1], "bonds_at_the_saddle": "Si–H 2.16 Å", "log10_prefactor": 13.5}, {"step": "SiHCl2* + H* → SiH2Cl2*", "times": "2", "rev-vdW-DF2": [0.41, 0.43, 8.6, 9.4, 10.0], "r²SCAN+rVV10": [0.52, 0.55, 7.4, 8.4, 9.2], "optB88-vdW": [0.5, 0.53, 7.6, 8.6, 9.3], "RPBE": [0.42, 0.46, 8.4, 9.3, 9.9], "bonds_at_the_saddle": "Si–H 1.95 Å", "log10_prefactor": 13.2}, {"step": "SiH2Cl2* → SiH2Cl2(g)", "times": "2", "rev-vdW-DF2": [0.94, 0.94, 7.1, 8.7, 9.9], "r²SCAN+rVV10": [0.94, 0.94, 7.1, 8.8, 9.9], "optB88-vdW": [0.79, 0.79, 8.7, 10.1, 11.0], "RPBE": [0.02, 0.02, 13.0, 13.1, 13.1], "log10_prefactor": 17.0}, {"step": "C2* + CH* → CHCC*", "times": "1/3", "rev-vdW-DF2": [-0.43, 0.94, 2.9, 4.6, 5.8], "r²SCAN+rVV10": [-0.39, 1.03, 1.9, 3.8, 5.2], "optB88-vdW": [-0.46, 0.93, 3.0, 4.7, 5.9], "RPBE": [-0.4, 0.99, 2.3, 4.2, 5.5], "bonds_at_the_saddle": "C–C 2.00 Å", "log10_prefactor": 12.9}, {"step": "C2* + C* → CCC*", "times": "1/3", "rev-vdW-DF2": [-0.82, 1.23, -0.3, 1.9, 3.6], "r²SCAN+rVV10": [-0.91, 1.28, -0.8, 1.5, 3.2], "optB88-vdW": [-0.86, 1.22, -0.2, 2.0, 3.6], "RPBE": [-0.85, 1.21, -0.1, 2.1, 3.7], "bonds_at_the_saddle": "C–C 2.49 Å", "log10_prefactor": 12.8}, {"step": "CCC* + H* → CHCC*", "times": "1/3", "rev-vdW-DF2": [-0.2, 0.94, 3.6, 5.3, 6.4], "r²SCAN+rVV10": [-0.16, 1.09, 2.0, 3.9, 5.3], "optB88-vdW": [-0.19, 0.99, 3.0, 4.8, 6.1], "RPBE": [-0.27, 0.97, 3.3, 5.0, 6.2], "bonds_at_the_saddle": "C–H 1.72 Å", "log10_prefactor": 13.5}, {"step": "CHCC* + H* → CH2CC*", "times": "5/3", "rev-vdW-DF2": [0.15, 0.98, 2.0, 3.8, 5.1], "r²SCAN+rVV10": [0.19, 1.12, 0.5, 2.5, 4.0], "optB88-vdW": [0.2, 1.08, 1.0, 3.0, 4.3], "RPBE": [0.13, 0.99, 1.9, 3.7, 5.0], "bonds_at_the_saddle": "C–H 1.66 Å", "log10_prefactor": 12.4}, {"step": "CH2CC* + H* → CH3CC*", "times": "5/3", "rev-vdW-DF2": [-0.23, 0.95, 3.5, 5.3, 6.5], "r²SCAN+rVV10": [-0.21, 1.01, 2.8, 4.7, 6.0], "optB88-vdW": [-0.32, 0.93, 3.7, 5.4, 6.6], "RPBE": [-0.52, 0.84, 4.7, 6.2, 7.3], "bonds_at_the_saddle": "C–H 1.68 Å", "log10_prefactor": 13.6}, {"step": "CH3CC* + H* → CH3CCH*", "times": "5/3", "rev-vdW-DF2": [0.16, 0.0, 2.3, 3.9], "r²SCAN+rVV10": [0.11, 1.43, -1.6, 1.0, 2.8], "optB88-vdW": [0.14, 1.37, -1.0, 1.5, 3.2], "RPBE": [-0.04, 1.33, -0.6, 1.8, 3.5], "bonds_at_the_saddle": "C–H 1.48 Å", "log10_prefactor": 13.5}, {"step": "CH3CCH* → CH3CCH(g)", "times": "5/3", "rev-vdW-DF2": [2.55, 2.55, -8.7, -4.1, -0.9], "r²SCAN+rVV10": [2.81, 2.81, -11.5, -6.5, -2.9], "optB88-vdW": [2.5, 2.5, -8.2, -3.7, -0.6], "RPBE": [1.76, 1.76, -0.3, 2.8, 5.0], "log10_prefactor": 18.3}, {"step": "2 H* → H2*", "times": "8/3", "values": "as above"}, {"step": "H2* → H2(g)", "times": "8/3", "values": "as above"}, {"step": "Nb* → Nb(s)", "reaction_energy_eV": {"rev-vdW-DF2": -0.3, "r²SCAN+rVV10": 0.05, "optB88-vdW": -0.34, "RPBE": -0.16}}, {"step": "1/2 Nb(s) + Si* → 1/2 NbSi2(s)", "times": "2", "reaction_energy_eV": {"rev-vdW-DF2": -0.68, "r²SCAN+rVV10": -0.78, "optB88-vdW": -0.56, "RPBE": -0.66}}]}]}, "competing_reactions": {"fastest_steps_of_each_reactant_and_ligand": {"NbCp(CO)4*": [{"step": "NbCp(CO)4* → NbCp(CO)3* + CO*", "values": "as above"}, {"step": "NbCp(CO)4* → NbCp(CO)4(g)", "rev-vdW-DF2": [1.59, 1.59, 3.0, 5.9, 7.9], "r²SCAN+rVV10": [1.74, 1.74, 1.4, 4.6, 6.8], "optB88-vdW": [1.5, 1.5, 4.0, 6.7, 8.6], "RPBE": [-0.58, 0.0, 13.0, 13.1, 13.1], "log10_prefactor": 19.9}, {"step": "NbCp(CO)4* → Nb(cyclo[CCHCHCHCH])(CO)4* + H*", "note": "Its top isn't a converged saddle, but is held where a learned potential's was.", "rev-vdW-DF2": [-0.29, 0.8, 4.7, 5.9, 6.7], "r²SCAN+rVV10": [-0.35, 0.93, 3.4, 4.8, 5.8], "optB88-vdW": [-0.32, 0.9, 3.6, 5.0, 6.0], "RPBE": [0.15, 1.2, 0.5, 2.4, 3.8], "log10_prefactor": 13.0}], "SiH3Cl*": [{"step": "SiH3Cl* → SiH2Cl* + H*", "values": "as above"}, {"step": "SiH3Cl* → SiH3* + Cl*", "rev-vdW-DF2": [-0.61, 0.22, 10.1, 10.5, 10.8], "r²SCAN+rVV10": [-0.7, 0.23, 10.0, 10.4, 10.7], "optB88-vdW": [-0.69, 0.28, 9.5, 10.0, 10.4], "RPBE": [-0.53, 0.24, 10.0, 10.4, 10.7], "bonds_at_the_saddle": "Si–Cl 2.53 Å", "log10_prefactor": 12.5}, {"step": "SiH3Cl* → SiH3Cl(g)", "rev-vdW-DF2": [1.0, 1.0, 6.2, 8.0, 9.2], "r²SCAN+rVV10": [1.03, 1.03, 5.9, 7.7, 9.0], "optB88-vdW": [0.84, 0.84, 7.9, 9.4, 10.4], "RPBE": [0.22, 0.22, 13.0, 13.1, 13.1], "log10_prefactor": 16.8}], "(Cp)*": [{"step": "(Cp)* → cyclo[CCHCHCHCH]* + H*", "rev-vdW-DF2": [-0.51, 0.97, 4.5, 6.1, 7.2], "r²SCAN+rVV10": [-0.63, 1.01, 4.1, 5.7, 6.9], "optB88-vdW": [-0.46, 0.99, 4.3, 5.9, 7.1], "RPBE": [-0.25, 0.86, 5.7, 7.1, 8.1], "bonds_at_the_saddle": "C–H 1.53 Å", "log10_prefactor": 14.6}, {"step": "(Cp)* → CHCHCHCHCH*", "rev-vdW-DF2": [-0.32, 1.23, 0.1, 2.3, 3.8], "r²SCAN+rVV10": [-0.26, -0.3, 1.9, 3.5], "optB88-vdW": [-0.27, 1.32, -0.9, 1.5, 3.1], "RPBE": [0.07, 1.54, -3.2, -0.4, 1.5], "bonds_at_the_saddle": "C–C 2.03 Å", "log10_prefactor": 13.1}], "CO*": [{"step": "CO* → CO(g)", "values": "as above"}, {"step": "CO* → C* + O*", "rev-vdW-DF2": [-1.03, 1.04, 1.1, 2.9, 4.2], "r²SCAN+rVV10": [-1.07, 1.14, 0.1, 2.1, 3.5], "optB88-vdW": [-1.15, 1.02, 1.3, 3.1, 4.4], "RPBE": [-0.53, 1.43, -3.0, -0.5, 1.3], "bonds_at_the_saddle": "C–O 1.76 Å", "log10_prefactor": 12.1}]}, "the_precursor_alone": {"about": "One dose and purge of the precursor on the clean face at 400 °C, in rev-vdW-DF2's simulation.", "gases_given_off_less_taken_up_per_nm2": {"CO(g)": 10, "NbCp(CO)4(g)": -2.6, "H2(g)": 1.3}, "left_on_each_nm2": {"Nb(cyclo[CCHCHCHCH])*": 2.6, "Si*": 2.0, "O*": 0.053}, "one_of_its_routes": "NbCp(CO)4(g) → Nb(cyclo[CCHCHCHCH])* + 4 CO(g) + 1/2 H2(g)", "steps": [{"step": "NbCp(CO)4(g) → NbCp(CO)4*", "values": "as above"}, {"step": "NbCp(CO)4* → NbCp(CO)3* + CO*", "values": "as above"}, {"step": "NbCp(CO)3* → NbCp(CO)2* + CO*", "values": "as above"}, {"step": "NbCp(CO)2* → NbCp(CO)* + CO*", "values": "as above"}, {"step": "NbCp(CO)* → Nb(Cp)* + CO*", "values": "as above"}, {"step": "Nb(Cp)* → Nb(cyclo[CCHCHCHCH])* + H*", "values": "as above"}, {"step": "CO* → CO(g)", "times": "4", "values": "as above"}, {"step": "2 H* → H2*", "times": "1/2", "values": "as above"}, {"step": "H2* → H2(g)", "times": "1/2", "values": "as above"}]}, "by_thermodynamics": {"about": "Each reactant's most favourable overall reaction by itself or with the film, whatever its rate, among the calculated solids and this network's gases, by rev-vdW-DF2's free energy at 300 °C.", "NbCp(CO)4": {"reaction": "10/3 NbSi2(s) + NbCp(CO)4(g) → 2 SiO2(s) + 13/3 NbC(s) + 14/3 SiC(s) + 5/2 H2(g)", "electronic energy, and free energy at 200, 300 and 400 °C with each gas at 1 bar, in eV": {"rev-vdW-DF2": [-14.26, -14.57, -14.5, -14.44], "r²SCAN+rVV10": [-15.83, -16.14, -16.07, -16.01], "optB88-vdW": [-15.47, -15.78, -15.72, -15.66], "RPBE": [-9.49, -9.8, -9.73, -9.67]}, "agreement": "The functionals agree on the sign at 300 °C, where they differ by up to 6.34 eV, or 45% of its mean size."}, "SiH3Cl": {"reaction": "SiH3Cl(g) → 3/4 Si(s) + 1/4 SiCl4(g) + 3/2 H2(g)", "electronic energy, and free energy at 200, 300 and 400 °C with each gas at 1 bar, in eV": {"rev-vdW-DF2": [-0.21, -0.53, -0.59, -0.65], "r²SCAN+rVV10": [-0.18, -0.5, -0.56, -0.62], "optB88-vdW": [-0.17, -0.5, -0.56, -0.62], "RPBE": [-0.01, -0.33, -0.39, -0.45]}, "agreement": "The functionals agree on the sign at 300 °C, where they differ by up to 0.20 eV, or 38% of its mean size."}}, "decomposition_in_the_gas": {"method": "Single points in Gaussian bases in our DFT code, on PBE0-D3(BJ) structures, for the single steps that a search with the learned potential OrbMol-v2 found likeliest. Saddles have transition-state theory's rates, and bonds that break without one a ceiling, from rejoining at every collision. The rates are for 10 Pa of the vapour in 100 Pa of N2, and are forward ones alone, so less is lost where the products rejoin. Surfaces, chains and routes of several steps aren't counted, and can be far faster. Against 5 measured rates of silanes' and aluminium alkyls' eliminations at high pressure, the rates were off by a mean factor of 18.1 in ωB97M-V, 19.8 in PBE0-D3(BJ) and 86.0 in r²SCAN-D4. As free-energy barriers, in ωB97M-V, 8 differences between them of over 0.2 eV (0.68 on average) were 29% off, and 100% had the right sign. So ωB97M-V missed our pass mark (tenfold, with differences under 50% off and 85% right in sign). No transition metal's rate was checked, nor the slowing at low pressure. These rates aren't in the simulation.", "NbCp(CO)4": {"fastest_at_400_°C": "NbCp(CO)4 → NbCp(CO)3 + CO", "doubts": ["Some of these results are doubtful; see the notes after them."], "log10 of a ceiling on the calculated channels' forward rate per second at 200, 300 and 400 °C": {"ωB97M-V": [1.4, 4.4, 5.9], "PBE0-D3(BJ)": [-3.1, 0.7, 3.5], "r²SCAN-D4": [-4.2, -0.1, 2.7], "ωB97M(2)": [-2.1, 1.6, 4.2], "CCSD(T)": [-1.4, 2.2, 4.6]}, "notes_on_the_results": {"doubts": ["The fastest channel, NbCp(CO)4 → NbCp(CO)3 + CO, needs a change of spin, so its real rate may be lower by many powers of ten.", "ωB97M-V's energy of NbCp(CO)4 → NbCp(CO)3 + CO is 26 kJ/mol below CCSD(T)'s 198 (both electronic), so the main value is unsure."]}}, "SiH3Cl": {"fastest_at_400_°C": "SiH3Cl → SiHCl + H2", "log10 of the calculated channels' forward rate per second at 200, 300 and 400 °C": {"ωB97M-V": [-16.1, -11.2, -7.7], "PBE0-D3(BJ)": [-14.9, -10.2, -6.9], "r²SCAN-D4": [-14.4, -9.8, -6.6], "ωB97M(2)": [-17.2, -12.1, -8.5], "CCSD(T)": [-16.5, -11.5, -8.0]}}}}, "simulated_growth": {"about": "Simulated every 25 °C. Growth is the metal's atoms a nm² in the last cycle, and counts from 0.15. It's unlimited, as in chemical vapour deposition, if it's over 30 or if a dose of the precursor by itself still deposits over a quarter as much after 200 to 1,900 s of it, on the shared steps, which lack any traps or routes that this cycle's add. That deposit may then still be changing, by tenfold or more. What one reactant deposits otherwise is named at about that share, and etching is a net loss of the metal. Such rates assume an endless supply of gas. Self-limited growth needn't be saturated, since the cycle may clear the residues that stop a reactant by itself. A window is where growth is self-limited, the metal's share of the deposit is within 9 at.% of the film's, the precursor doesn't go on depositing with its residues, and no foreign solid is named. One is named only if it's favoured at the end of every dose (in unlimited growth, of the precursor's), among the elements and the incomplete set of compounds, nearly all binary, that were calculated. The face also has to hold over one atom a nm² of each of its foreign elements, even if only in whole ligands, so a solid may be favoured within a window too. Of several, the one that gains most for each of its atoms is named, though another may be more stable. All four functionals put every checked deposition from a halide, a carbonyl or RuO4 too far uphill, by about half of its enthalpy's mean size, so a lack of growth, or etching, may be false even where they agree.", "doubt": "The precursor's carbon has no sink in the model's main runs, so any that stays shuts the face, and limits the growth by assumption. A lack of deposition by the precursor alone, or a window's upper end, is therefore no sign that it's stable. In the other limit, if its carbon can also become graphite with no barrier, which may be too easy, the precursor alone first goes on depositing at 650 °C in rev-vdW-DF2. Only bare C atoms and chains become graphite, so any other fragments can jam the face, and delay that by over 100 K. Near or below the simulated amounts of Nb(Cp)*, Si* and SiCl*, DFT's layers rebuild the face or react, so their saturation is unsure, and a real face may go on reacting.", "rev-vdW-DF2": {"outcomes": {"50 to 650 °C": "no growth of NbSi2, with solid SiC favoured"}, "°C": [100, 150, 200, 250, 300, 350, 400], "Nb in a cycle": [0, 0, 0, 0, 0, 0, 0], "Si in a cycle": [0, 0, 0, 0, 0, 0, 0], "Nb from the precursor alone, with no sink for its carbon": [0, 0, 0, 0, 0, 0, 0], "Nb from the precursor alone, if its residues can form solids, and its carbon graphite, with no barrier": [0, 0, 0, 0, 0, 0, 0], "still_changing_in_the_last_cycle": "575 to 600 °C", "C left in broken ligands by its first dose": [0, 0.0062, 0.33, 5.2, 12, 13, 13], "at_400_°C_where_the_cycles_give_no_growth": {"left_on_each_nm2": {"Si*": 16, "Nb(cyclo[CCHCHCHCH])*": 2.7, "O*": 0.053}, "most_limiting_step": "The face is still slowly filling with C, of which the doses remove less than they bring."}}, "r²SCAN+rVV10": {"outcomes": {"50 to 125 °C": "no growth of NbSi2, with solid SiC favoured", "150 to 175 °C": "no growth of NbSi2", "200 to 650 °C": "no growth of NbSi2, with solid SiC favoured"}, "°C": [100, 150, 200, 250, 300, 350, 400], "Nb in a cycle": [0, 0, 0, 0, 0, 0, 0], "Si in a cycle": [0, 0, 0, 0, 0, 0, 0], "Nb from the precursor alone, with no sink for its carbon": [0, 0, 0, 0, 0, 0, 0], "Nb from the precursor alone, if its residues can form solids, and its carbon graphite, with no barrier": [0, 0, 0, 0, 0, 0, 0], "still_changing_in_the_last_cycle": "600 to 625 °C", "C left in broken ligands by its first dose": [0, 0, 0.016, 0.53, 6.1, 12, 13], "at_400_°C_where_the_cycles_give_no_growth": {"left_on_each_nm2": {"Si*": 16, "Nb(cyclo[CCHCHCHCH])*": 2.6}, "most_limiting_step": "The face is still slowly filling with C, of which the doses remove less than they bring."}}, "optB88-vdW": {"outcomes": {"50 to 650 °C": "no growth of NbSi2, with solid SiC favoured"}, "°C": [100, 150, 200, 250, 300, 350, 400], "Nb in a cycle": [0, 0, 0, 0, 0, 0, 0], "Si in a cycle": [0, 0, 0, 0, 0, 0, 0], "Nb from the precursor alone, with no sink for its carbon": [0, 0, 0, 0, 0, 0, 0], "Nb from the precursor alone, if its residues can form solids, and its carbon graphite, with no barrier": [0, 0, 0, 0, 0, 0, 0], "still_changing_in_the_last_cycle": "550 to 575 °C", "C left in broken ligands by its first dose": [0, 0, 0.02, 0.65, 7.2, 13, 13], "at_400_°C_where_the_cycles_give_no_growth": {"left_on_each_nm2": {"Si*": 16, "Nb(cyclo[CCHCHCHCH])*": 2.6, "O*": 0.066}, "most_limiting_step": "The face is still slowly filling with C, of which the doses remove less than they bring."}}, "RPBE": {"outcomes": {"50 to 650 °C": "no growth of NbSi2"}, "°C": [100, 150, 200, 250, 300, 350, 400], "Nb in a cycle": [0, 0, 0, 0, 0, 0, 0], "Si in a cycle": [0, 0, 0, 0, 0, 0, 0], "Nb from the precursor alone, with no sink for its carbon": [0, 0, 0, 0, 0, 0, 0], "Nb from the precursor alone, if its residues can form solids, and its carbon graphite, with no barrier": [0, 0, 0, 0, 0, 0, 0], "C left in broken ligands by its first dose": [0, 0, 0, 0, 0, 0, 0], "at_400_°C_where_the_cycles_give_no_growth": {"left_on_each_nm2": {"Si*": 16}}}, "rev-vdW-DF2, if every adsorbate crowds every other": {"50 to 125 °C": "no growth of NbSi2, with solid SiC favoured", "150 to 200 °C": "no growth of NbSi2", "225 to 300 °C": "no growth of NbSi2, with solid SiC favoured", "325 to 400 °C": "no growth of NbSi2", "425 to 575 °C": "no growth of NbSi2, with solid SiC favoured", "600 to 650 °C": "no growth of NbSi2"}, "rev-vdW-DF2, if a metal atom can join or leave the film with one halogen, as at a kink": {"50 to 650 °C": "no growth of NbSi2, with solid SiC favoured"}}, "one_simulated_cycle": {"about": "Cycle 100 of rev-vdW-DF2's simulation at 400 °C, on each nm². Only the largest amounts are given.", "doses": [{"dose": "NbCp(CO)4", "gases_given_off_less_taken_up": {}, "left_after_its_purge": {"Si*": 16, "Nb(cyclo[CCHCHCHCH])*": 2.7, "O*": 0.053}, "change_in_solids": {}}, {"dose": "SiH3Cl", "gases_given_off_less_taken_up": {}, "left_after_its_purge": {"Si*": 16, "Nb(cyclo[CCHCHCHCH])*": 2.7, "O*": 0.053}, "change_in_solids": {}}]}, "simulated_window_up_to_400_°C": {"rev-vdW-DF2": "none", "r²SCAN+rVV10": "none", "optB88-vdW": "none", "RPBE": "none", "agreement": "No functional has one.", "rev-vdW-DF2, if every adsorbate crowds every other": "none", "rev-vdW-DF2, if a metal atom can join or leave the film with one halogen, as at a kink": "none"}}